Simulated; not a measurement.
{"formula": "RaIrF6", "space_group": "R-3m", "property": "relaxed structure and formation energy", "method": {"name": "r²SCAN", "program": "Our DFT code, and our DFT code for spin–orbit coupling, in r²SCAN's locally collinear form", "known_error": "On oxides and halides in our tests, it missed measured formation enthalpies by 0.07 eV per atom and volumes by 1% on average."}, "notes": ["A learned potential took the relaxation's first steps, and DFT finished it. No distortion of lower symmetry was looked for, except any that an order of spins or orbitals brings, so the crystal may be unstable against one.", "The values with spin–orbit coupling rest on a further run, with no atom moved and the spins started along c. All the others leave it out. In our tests on six compounds, our DFT code and VASP differed by 0.01 eV per atom on average in the coupling's effect on the formation energy.", "The hull is built from a list of measured and predicted phases of these elements, in the same method. Most of those were relaxed by a learned potential and then loosely by DFT, which in a few left the potential's cell as it was.", "In our tests the cohesive energies of 22 transition metals missed by 0.4 eV per atom on average, and a compound carries its elements' errors in proportion.", "The formation energy is relative to bcc Ra, fcc Ir and F₂ molecules.", "Nearly all the compounds of Ra from which the hull is built are copies of like elements' compounds, so a missing competing phase is likelier than usual.", "Radium has no stable isotope, so this crystal is radioactive.", "The magnetic orders were compared without spin–orbit coupling, which is strong on Ir, and can change which is lowest.", "r²SCAN can choose the wrong magnetic order, or give one to a crystal that really has none."], "caution": "Some of these results are doubtful; see the notes after them.", "values": {"formation_energy_eV_per_atom": -2.703, "energy_above_hull_meV_per_atom": 0, "cohesive_energy_eV_per_atom": 4.44, "band_gap_eV": 0.53, "gap_is_direct": true, "least_direct_gap_eV": 0.53, "density_g_per_cm3": 7.1, "volume_Å3_per_atom": 15.56, "magnetic_order": "ferromagnetic", "kind_of_order_is_decided_in_this_method": false, "net_moment_μB_per_formula_unit": 1.0, "formation_energy_with_spin_orbit_eV_per_atom": -2.738, "band_gap_with_spin_orbit_eV": 0.81, "dimensions_of_bonding": 3, "is_polar": false, "nearest_neighbours_Å": {"Ir–F": 1.95, "Ra–F": 2.87}, "neighbours": {"Ra": "12 F (6 at 2.87 and 6 at 2.94 Å)", "Ir": "6 F at 1.95 Å [IrF₆ octahedron, angles 86 to 94°]", "F": "1 Ir at 1.95 Å and 2 Ra at 2.87 and 2.94 Å"}, "shortest_distances_of_other_pairs_Å": {"Ra–Ir": 3.71}, "lowest_mixture_of_other_formulas": [{"formula": "Ra2IrF8", "space_group": "C2/m", "share_of_atoms": 0.688, "formation_energy_eV_per_atom": -3.018, "structure_is_by_analogy": true}, {"formula": "IrF3", "space_group": "R-3c", "share_of_atoms": 0.167, "formation_energy_eV_per_atom": -1.534, "structure_is_from": "the Materials Project"}, {"formula": "IrF6", "space_group": "Pnma", "share_of_atoms": 0.146, "formation_energy_eV_per_atom": -1.634, "structure_is_from": "the Materials Project"}], "energy_above_that_mixture_meV_per_atom": -134}, "structure": {"cell": {"a": 7.623, "c": 7.422}, "sites": [["Ra", "3a", 0, 0, 0], ["Ir", "3b", 0, 0, 0.5], ["F", "18h", 0.1162, 0.8838, 0.6613]], "relaxed_in": "r²SCAN", "before_relaxation": {"source": "a guess, made by putting other elements into another crystal's structure, with its cell estimated from like compounds, by learned potentials and a fit to DFT's volumes", "space_group": "R-3m", "cell": {"a": 7.548, "c": 7.276}, "sites": [["Ra", "3a", 0, 0, 0], ["Ir", "3b", 0, 0, 0.5], ["F", "18h", 0.1183, 0.8817, 0.6683]]}}, "notes_on_the_results": {"notes": ["The lowest orders that were compared lie within 1 meV per magnetic atom of each other, so in this method the crystal would order only below about 10 K, if at all, unless other pairs of spins couple more strongly.", "Through its 12 F, Ra shares faces with 2 Ir, edges with 6 Ra, and corners with 6 Ir. Through its 6 F, Ir shares faces with 2 Ra, and corners with 6 Ra.", "Another structure of this formula, one built by analogy with a form of BaIrF₆, in space group R-3, lies 3 meV per atom below the crystal, which counts as a tie, and its volume is about 3% smaller.", "The relaxed crystal is itself among the listed phases, one built by analogy with a form of BaRhF₆.", "The magnetic order is undecided, since the lowest states are too close to rank with confidence.", "A distortion to a lower symmetry strains the crystal by up to 2.4% and shifts atoms by up to 0.02 Å, which is averaged out in the structure that is given. Before that averaging, Ir has 6 F (4 at 1.93 and 2 at 1.98 Å).", "The band gap is direct, at the zone-boundary point k = (0.5, 0.5, 0). Both edges of the gap belong to the minority spin. Here k is in the reciprocal axes of the conventional cell.", "Without a U, the gap in r²SCAN of a compound with moments on an open d shell can be several times too narrow.", "Spin–orbit coupling takes its largest spin moment from 0.52 to 0.05 μB.", "The two runs' gaps are 0.84 eV with the coupling and 0.56 eV without it, and the gap that is given adds that change to the ground state's own. The spins' common axis was held where it started, and another may be lower in energy.", "With spin–orbit coupling, Ir's spin density can point many ways within each atom, and r²SCAN has no unique form for that. The run with it takes the locally collinear form, which follows the spin's direction at each point. The gap and Ir's spin can depend strongly on that choice, and on the code. The projected form, which is our DFT code's default and takes only the spin along one axis, tends to give narrower gaps, and the multicollinear form wider ones. None is known to be the most accurate. We haven't tested this form's energies or densities of states against another code."]}, "run_times": {"relaxation_and_ground_state": ["The learned potential PET-MAD, first guess at the structure, which DFT may not use (8 atoms): 15 s on 4 vCPUs (AMD EPYC).", "Our DFT code, r²SCAN single point, 13 runs: from 11 s (8 atoms, 160 k-points, light settings) to 37 s (8 atoms, 128 k-points, spin-polarised, light settings) on 4 vCPUs (Intel Xeon), summing to 5.3 min.", "Our DFT code, r²SCAN single point, 9 runs (spin-polarised): from 13 s (16 atoms, 160 k-points) to 59 s (16 atoms, 168 k-points) on 16 vCPUs, summing to 4.7 min.", "Our DFT code, r²SCAN relaxation, 5 runs (spin-polarised): from 35 s (8 atoms, 320 k-points, 8 steps) to 3.5 min (8 atoms, 160 k-points, 14 steps) on 16 vCPUs (Intel Xeon), summing to 10 min.", "Our DFT code, r²SCAN single point with band energies, 2 runs (8 atoms, 336 k-points, spin-polarised): 25 s (bands at 5 k-points) and 36 s (bands at 294 k-points) on 16 vCPUs (Intel Xeon).", "Our DFT code, r²SCAN single point with band energies (8 atoms, 96 k-points, bands at 11 k-points, spin-polarised): 24 s on 4 vCPUs (Intel Xeon).", "Our DFT code, r²SCAN+SOC single point with band energies (8 atoms, 96 k-points, bands at 11 k-points, with a search for the band edges over many further k-points): 68 s on 4 vCPUs (AMD EPYC).", "Together these used 4.7 vCPU-hours."]}}